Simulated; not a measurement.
{"formula": "CuSe2O5", "space_group": "C2/c", "property": "phonon spectrum", "method": {"name": "harmonic phonons by finite displacements in r²SCAN+rVV10", "program": "The DFT code for the forces and phonopy 4.13 for the interpolation, with our own scripts for the force constants and sums", "known_error": "In our tests of r²SCAN on magnetic insulators, mostly with a U, the highest optical frequency at Γ, without any longitudinal shift, was typically 1% from the measured one and at worst 35% (17 crystals), and the entropy, which lacks the spins' part, up to 22% too low (4)."}, "notes": ["The force constants are from frozen waves at 6 distinct wavevectors, on a superlattice that is at least 9 Å across. One 10.5 Å across wasn't run, since it might have passed our limits on one calculation's memory, time or number of runs.", "The LO–TO splitting is from Born charges and ε∞ found by perturbation theory with PBEsol+U, on the crystal as relaxed in PBEsol+U, with a U of 7 eV on Cu, so the longitudinal modes and the highest frequency are less sure than the rest.", "The optical frequencies at Γ are without the shift of the longitudinal modes.", "The sums over the modes are given whether or not the crystal survives to each temperature, and leave out anharmonicity, thermal expansion and the spins' part.", "An instability between the calculated wavevectors could be missed, as could a weak one to a uniform strain.", "The Debye temperature is that of a Debye spectrum with the same mean frequency, and can lie far from the usual one, which rests on the sound waves.", "The dispersion's lines are in the reciprocal axes of the conventional cell, and run from Γ up to the wave that doubles the primitive cell. A point with * is interpolated, which is least sure for the lowest branches, and can make a real mode imaginary. At ζ = 0 the longitudinal modes have their shift for that direction. On a superlattice under 10 Å across, a low mode with * can be off by half or more, as one was in our test of HfVGe. Here the interpolation may well make the lowest modes too soft.", "Wavevectors q are in the reciprocal axes of the conventional cell.", "The remaining notes are on the crystal's structure and ground state.", "Without a U, the gap in r²SCAN+rVV10 of a compound with moments on an open d shell can be several times too narrow.", "r²SCAN+rVV10 can choose the wrong magnetic order, or give one to a crystal that really has none."], "caution": "Some of these results are doubtful; see the notes after them.", "values": {"has_imaginary_modes": false, "highest_frequency_cm-1": 885, "optical_frequencies_at_gamma_cm-1": [61, 80, 90, 96, 118, 124, 126, 133, 154, 159, 164, 173, 184, 190, 214, 255, 260, 276, 296, 302, 316, 329, 334, 342, 353, 372, 393, 405, 417, 418, 428, 432, 455, 496, 507, 508, 510, 734, 745, 796, 805, 846, 849, 849, 856], "highest_longitudinal_frequency_at_gamma_cm-1": 876, "frequencies_at_zone_boundary_cm-1": {"q = (1/2, 1/2, 1/2)": [41, 66, 67, 82, 86, 96, 101, 102, 104, 120, 147, 155, 160, 163, 185, 189, 212, 215, 230, 231, 277, 285, 300, 315, 336, 346, 371, 379, 379, 382, 398, 403, 420, 429, 434, 440, 487, 516, 518, 531, 754, 754, 779, 780, 842, 850, 864, 878], "q = (0, 0, 1/2)": [42, 42, 51, 51, 75, 75, 101, 101, 124, 124, 141, 141, 169, 169, 185, 185, 206, 206, 251, 251, 286, 286, 321, 321, 331, 331, 361, 361, 362, 362, 412, 412, 429, 429, 445, 445, 503, 503, 513, 513, 761, 761, 821, 821, 848, 848, 861, 861], "q = (1, 0, 0)": [47, 53, 58, 64, 73, 73, 110, 116, 120, 134, 149, 152, 155, 161, 163, 180, 184, 214, 255, 265, 278, 285, 299, 308, 330, 332, 352, 358, 383, 390, 407, 413, 420, 432, 442, 460, 480, 512, 512, 589, 731, 747, 783, 825, 841, 844, 857, 860], "q = (1/2, 1/2, 0)": [56, 60, 72, 76, 80, 84, 99, 106, 109, 116, 126, 147, 164, 171, 180, 188, 208, 220, 244, 245, 264, 298, 302, 320, 326, 346, 348, 372, 388, 394, 405, 410, 414, 417, 424, 446, 498, 520, 520, 525, 748, 762, 775, 801, 833, 839, 860, 885], "q = (1, 0, 1/2)": [60, 60, 61, 61, 80, 80, 101, 101, 129, 129, 140, 140, 172, 172, 186, 186, 202, 202, 252, 252, 280, 280, 307, 307, 317, 317, 364, 364, 374, 374, 414, 414, 430, 430, 447, 447, 508, 508, 526, 526, 766, 766, 813, 813, 835, 835, 858, 858]}, "dispersion_cm-1": {"(ζ, 0, 0)": {"ζ = 0": [0, 0, 0, 61, 80, 90, 96, 118, 126, 133, 135, 154, 159, 164, 173, 184, 190, 215, 255, 268, 276, 296, 302, 316, 331, 334, 342, 372, 373, 393, 408, 417, 418, 428, 432, 460, 507, 508, 510, 588, 734, 745, 796, 805, 849, 849, 851, 856], "ζ = 1/2*": [32, 37, 50, 65, 70, 85, 98, 119, 125, 133, 136, 153, 161, 162, 168, 182, 188, 214, 254, 267, 277, 297, 299, 310, 328, 332, 350, 363, 380, 392, 407, 415, 418, 428, 437, 461, 495, 510, 511, 588, 731, 747, 786, 819, 842, 843, 858, 860], "ζ = 1": [47, 53, 58, 64, 73, 73, 110, 116, 120, 134, 149, 152, 155, 161, 163, 180, 184, 214, 255, 265, 278, 285, 299, 308, 330, 332, 352, 358, 383, 390, 407, 413, 420, 432, 442, 460, 480, 512, 512, 589, 731, 747, 783, 825, 841, 844, 857, 860]}, "(0, ζ, 0)": {"ζ = 0": [0, 0, 0, 61, 80, 90, 96, 124, 126, 126, 133, 154, 159, 164, 173, 184, 197, 214, 255, 260, 277, 296, 302, 329, 329, 334, 353, 354, 372, 393, 405, 417, 418, 428, 432, 455, 496, 508, 510, 521, 734, 745, 796, 805, 846, 849, 856, 876], "ζ = 1/2*": [43, 59, 66, 75, 85, 85, 97, 105, 117, 120, 121, 147, 164, 170, 183, 188, 208, 220, 244, 244, 265, 303, 303, 313, 326, 346, 347, 375, 386, 393, 402, 413, 416, 417, 427, 445, 488, 518, 522, 533, 748, 762, 776, 801, 832, 838, 861, 884], "ζ = 1": [47, 53, 58, 64, 73, 73, 110, 116, 120, 134, 149, 152, 155, 161, 163, 180, 184, 214, 255, 265, 278, 285, 299, 308, 330, 332, 352, 358, 383, 390, 407, 413, 420, 432, 442, 460, 480, 512, 512, 589, 731, 747, 783, 825, 841, 844, 857, 860]}, "(0, 0, ζ)": {"ζ = 0": [0, 0, 0, 63, 80, 90, 96, 118, 126, 127, 133, 154, 164, 169, 173, 184, 190, 222, 255, 262, 276, 296, 302, 316, 334, 336, 342, 356, 372, 393, 405, 417, 418, 428, 432, 457, 506, 507, 508, 510, 734, 796, 805, 828, 849, 849, 856, 868], "ζ = 1/4*": [24, 24, 35, 60, 74, 89, 100, 105, 125, 128, 134, 148, 167, 167, 182, 184, 196, 217, 253, 264, 265, 305, 309, 316, 328, 335, 352, 356, 369, 380, 407, 415, 425, 432, 433, 454, 504, 504, 511, 512, 742, 782, 814, 826, 848, 849, 857, 866], "ζ = 1/2": [42, 42, 51, 51, 75, 75, 101, 101, 124, 124, 141, 141, 169, 169, 185, 185, 206, 206, 251, 251, 286, 286, 321, 321, 331, 331, 361, 361, 362, 362, 412, 412, 429, 429, 445, 445, 503, 503, 513, 513, 761, 761, 821, 821, 848, 848, 861, 861]}}, "density_of_states": {"bin_width_cm-1": 50, "percent_of_modes": [3, 11, 9, 11, 5, 6, 9, 8, 11, 2, 6, 0, 0, 0, 2, 5, 6, 4]}, "mean_frequency_cm-1": 358, "mean_frequency_by_element_cm-1": {"Cu": 198, "Se": 253, "O": 432}, "debye_temperature_of_the_mean_frequency_K": 687, "widest_gap_cm-1": 142, "branch_groups": [{"branches": 36, "range_cm-1": [0, 461], "kinetic_energy_percent": {"O": 54, "Se": 29, "Cu": 17}}, {"branches": 4, "range_cm-1": [480, 589], "kinetic_energy_percent": {"O": 91}}, {"branches": 8, "range_cm-1": [731, 885], "kinetic_energy_percent": {"O": 86, "Se": 14}}], "zero_point_energy_meV_per_atom": 66.6, "vibrational_free_energy_meV_per_atom": {"50 K": 66, "100 K": 64, "200 K": 52, "298 K": 33, "600 K": -61, "1000 K": -241}, "vibrational_entropy_J_per_K_mol_atoms": {"50 K": 2.4, "100 K": 6.8, "200 K": 15.2, "298 K": 22.1, "600 K": 36.9, "1000 K": 49.0}, "isochoric_heat_capacity_J_per_K_mol_atoms": {"50 K": 4.1, "100 K": 8.9, "200 K": 15.4, "298 K": 19.0, "600 K": 23.0, "1000 K": 24.2}, "isochoric_specific_heat_at_298_K_J_per_g_K": 0.503, "mean_on_site_force_constant_N_per_m": {"Cu": 212, "Se": 506, "O": 233}, "rms_displacement_along_one_axis_at_298_K_Å": null, "rms_displacement_along_one_axis_at_0_K_Å": null, "rms_displacement_by_axis_at_298_K_Å": null}, "structure": {"cell": {"a": 12.251, "b": 4.916, "c": 7.763, "beta": 112.13}, "sites": [["Cu", "4a", 0, 0, 0], ["Se", "8f", 0.1417, 0.4395, 0.3323], ["O", "4e", 0, 0.6198, 0.25], ["O", "8f", 0.1261, 0.2307, 0.1549], ["O", "8f", 0.1268, 0.2298, 0.4937]], "relaxed_in": "r²SCAN+rVV10", "starting_structure": "a measured one from the Crystallography Open Database"}, "ground_state": {"method": "r²SCAN+rVV10", "program": "dft", "energy_above_hull_meV_per_atom": 0, "magnetic_order": "antiferromagnetic"}, "notes_on_the_results": {"notes": ["No mode is imaginary at the wavevectors that were calculated. Between them the interpolation dips to 12i cm⁻¹ in a few modes, which is probably its own error.", "The zone's boundary is listed only where a wave doubles the cell. The softest mode there has 54% of its kinetic energy on Se, 33% on O and 13% on Cu. O moves furthest.", "The displacements are unsettled and may be far off, and the sums at 50 to 200 K are less sure than the rest, since they rest on the longest waves, which the interpolation makes too soft.", "The forces are those of its calculated antiferromagnetic order at 0 K."]}, "run_times": {"this_property": ["r²SCAN+rVV10 single point, 119 runs (spin-polarised): from 27 s (32 atoms, 64 k-points) to 3.9 min (64 atoms, 32 k-points) on 16 vCPUs, summing to 2.2 h.", "PBEsol+U single point, 2 runs (32 atoms, 24 k-points, spin-polarised): 19 to 21 s each on 4 vCPUs (AMD EPYC).", "PBEsol+U search for the lowest filling of the orbitals (32 atoms, 9 k-points, spin-polarised, light settings): 14 s on 4 vCPUs (AMD EPYC).", "PBEsol+U relaxation, 2 runs (32 atoms, spin-polarised): 19 s (96 k-points, 2 steps) and 21 s (24 k-points, 10 steps) on 16 vCPUs (AMD EPYC).", "PBEsol+U single point with band energies, 3 runs (32 atoms, 96 k-points, spin-polarised): from 31 s (bands at 8 k-points) to 41 s (bands at 72 k-points) on 16 vCPUs, summing to 1.8 min.", "PBEsol+U DFPT permittivity and Born charges with their ground state (32 atoms, 36 k-points, 144-point k-mesh for the field's response in a reduced basis, spin-polarised): 12 min on 16 vCPUs (AMD EPYC).", "phonopy, phonon spectrum and thermal properties from given force constants (16 atoms): 24 s on 4 vCPUs (Intel Xeon).", "phonopy, phonon density of states from given force constants (16 atoms): 10 s on 4 vCPUs (Intel Xeon).", "phonopy, phonon dispersion from given force constants (16 atoms): 1 s on 4 vCPUs (Intel Xeon).", "Together these used 39 vCPU-hours."]}}